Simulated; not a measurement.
{"what": "the N 1s XPS line, atom by atom", "series": ["the N 1s line in this stack, by the atom's bonds and depth, with typical atoms of the commonest and the most unlike bondings", "the N 1s line of N in each bonding at an interface, from that of the TiN electrode there, by the stack"], "stack": "amorphous ZrO₂ between TiN(001) electrodes with 5.2 more O per nm²", "model": "The clean cell has 298 atoms and an area of 116 Å², with sides of 10.8 and 10.8 Å. It repeats the electrode and the oxide with no vacuum, so it's a shorted capacitor with two interfaces, whose outer planes of metal are 19.7 Å apart. The electrode is 5 atomic planes of rock-salt TiN(001). It has r²SCAN's lattice. The oxide has 6 O atoms beyond its formula for each interface. So thin a glass lies partly in layers along the electrodes. The learned potential PET-MAD melted the oxide and cooled it over 19 ps to its bulk's density, with springs that kept the electrode whole and the layers from mixing. r²SCAN took the lowest of 3 such stacks, tried 28 local disturbances on it (none of the last round lowered it by over 0.06 eV), and relaxed its atoms and period. It is one model, and a real interface has many structures. A barrier comes from a straight line through the oxide's inner potentials, extended towards the metal, though in a glass they can bend. ", "method": "XPS binding energies by ΔSCF in VASP 6.6.1, with plane waves to 420 eV and PAW potentials, in the meta-GGA r²SCAN, the meta-GGA LAK and the GGA PBEsol, each self-consistent. A binding energy is the total energy with one core electron taken from one atom, less the ground state's, with the atoms held. The valence electrons relax about the hole. The hole is spherical and has no spin, and the other core electrons are frozen, so there are no multiplets, spin–orbit splittings, satellites or widths. The structures were relaxed beforehand in our DFT code's r²SCAN. The runs have the one k-point (¼, ¼, 0), 0.2 eV of Gaussian smearing and no spin. The electron goes to the Fermi level, so the cell stays neutral. The hole's periodic images are removed by this study's own model of a Gaussian charge between grounded plates, with the oxide's calculated optical permittivity. The metal's electrons screen the hole, partly on its own atom, whose gain is counted in the bands within about 1 eV of the Fermi level. Holes are made only in the metal and within about 5.5 Å of it, since in so small a cell a further one and its images can pull the oxide's conduction band down to the Fermi level. The PAW files are N, O, Ti_sv and Zr_sv. Where mixing didn't settle, a run went on by direct minimisation, and any error from FEXCP is that first try's.", "known_errors": "Against measurements, this study's HSE06 values (r²SCAN's at metals) were off on average by 0.32 eV (28.4%) in 55 shifts of atoms at interfaces or defects (with the right sign in 50 of the 51 of 0.3 eV or more), 0.33 eV (12.1%) in 16 shifts between layers (with the right sign in 16 of the 16 of 0.3 eV or more) and 0.42 eV (42% of a typical shift of 1 eV) in 38 lines counted from another element's or from a metal's Fermi level. Our marks are 25% with nine right signs in ten for each of the first two groups, and 0.5 eV for the third. By those, the first misses. Without GeO₂'s values, whose miss led us to change Ge's PAW file, the first group was 0.29 eV (26.6%) off, and the first misses. 49 more measured values have no calculated one. A measured peak's assignment to a bonding is itself often inferred, and some were measured on another shell, as Ga's and Ge's 3d. As a test of the frozen core, HSE06's shifts between gas molecules were set against all-electron ΔSCF in PySCF: N 1s was, on average over 5 shifts, 0.07 eV (2%) off. The oxide's binding energies include this model's interface dipole, and are probably too high: against 18 measurements, such stacks' barriers for electrons in our DFT code's HSE06 were 0.8 eV off on average (25%) with oxidised interfaces and 1.3 eV (42%) with stoichiometric ones, mostly too low. In r²SCAN, in two stacks on Ru, a 4 × 4 mesh of k-points lowered the metal's line by 0.12 to 0.13 eV, which can be most of a metal atom's shift, and six of the oxide's by up to 0.06 eV (6% of a shift of 1 eV). In four stacks, twice the area moved eight of the oxide's lines by −0.07 to +0.12 eV. It raised most those whose hole draws part of an electron into the oxide, as happens where the barrier is low. ", "conventions": "A shift is positive where the binding energy is higher, and counts from a layer's mean line in the clean stack: N 1s from that of the electrode. A mean line is that of the layer's regular inner atoms, with their mean initial state and the mean screening of up to three of them. In the oxide they are those 3 to 5.5 Å from the metal, which screens them more than it would a thick film, and so unevenly that this zero is uncertain by a few tenths of an eV. A shift's initial-state part is that of the core's Kohn–Sham level in the ground state, and its final-state part is the rest, which comes from how the hole is screened. Each binding energy is calculated as a difference from the same line in a gas, and put on an absolute scale by the measured N 1s at 405.56 eV in NH₃ (as given in Huang, J. Chem. Theory Comput., 20, 7990, 2024). A shift uses no measured value. Bader charges are our DFT code's, in r²SCAN, without the hole. Atoms keep their numbers in the clean stack. A depth counts from the plane that divides two layers, which an interface's own atoms can lie on either side of.", "mean_lines": [{"line": "N 1s", "layer": "electrode", "inner_atoms": 13, "of_which_a_hole_counts_in_the_mean": 1, "shift_eV": "the zero", "N 1s binding energy from the Fermi level, eV": {"r²SCAN": 397.28, "LAK": 397.23, "PBEsol": 397.49}, "standard_deviation_of_their_initial_state_shifts_in_PBEsol_eV": 0.04}], "atoms_with_a_hole": [{"atom": "N89", "place": "2.2 Å into the electrode from the electrode's outer plane at interface 1", "bonds_angstrom": {"Ti94": 2.108, "Ti71": 2.125, "Ti93": 2.126, "Ti81": 2.129, "Ti100": 2.147, "Ti123": 2.229}, "bader_charge": -1.79, "N 1s shift, eV": {"r²SCAN": -0.35, "LAK": -0.36, "PBEsol": -0.32}, "parts_of_PBEsol's_shift_eV": {"initial_state": -0.26, "final_state": -0.06}, "N 1s binding energy from the Fermi level, eV": {"r²SCAN": 396.93, "LAK": 396.86, "PBEsol": 397.17}}, {"atom": "N7", "place": "in the electrode's outer plane at interface 2", "bonds_angstrom": {"Ti41": 2.069, "Ti26": 2.101, "Ti19": 2.138, "Ti12": 2.151, "Ti25": 2.248}, "bader_charge": -1.66, "N 1s shift, eV": {"r²SCAN": -0.88, "LAK": -0.91, "PBEsol": -0.84}, "parts_of_PBEsol's_shift_eV": {"initial_state": -0.71, "final_state": -0.13}, "N 1s binding energy from the Fermi level, eV": {"r²SCAN": 396.39, "LAK": 396.31, "PBEsol": 396.64}}, {"atom": "N16", "place": "in the electrode's outer plane at interface 2", "bonds_angstrom": {"Ti24": 2.118, "Ti19": 2.12, "Ti48": 2.125, "Ti6": 2.148, "Ti20": 2.155, "Zr204": 2.639}, "bader_charge": -1.73, "N 1s shift, eV": {"r²SCAN": -0.62, "LAK": -0.65, "PBEsol": -0.57}, "parts_of_PBEsol's_shift_eV": {"initial_state": -0.48, "final_state": -0.09}, "N 1s binding energy from the Fermi level, eV": {"r²SCAN": 396.66, "LAK": 396.57, "PBEsol": 396.91}}, {"atom": "N55", "place": "4.3 Å into the electrode from the electrode's outer plane at interface 2", "bonds_angstrom": {"Ti35": 2.098, "Ti87": 2.102, "Ti57": 2.118, "Ti58": 2.12, "Ti66": 2.123, "Ti65": 2.123}, "bader_charge": -1.85, "N 1s shift, eV": {"r²SCAN": 0.0, "LAK": -0.01, "PBEsol": 0.0}, "parts_of_PBEsol's_shift_eV": {"initial_state": 0.0, "final_state": 0.0}, "N 1s binding energy from the Fermi level, eV": {"r²SCAN": 397.27, "LAK": 397.22, "PBEsol": 397.49}}], "agreement_of_the_functionals_on_those_shifts": {"margin": 0.1, "all methods": {"on_each_atom's_sign": {"agree": 3, "disagree": 0, "too_close_to_tell": 1}, "on_each_pair's_order": {"agree": 6, "disagree": 0}}, "LAK against r²SCAN": {"on_each_atom's_sign": {"agree": 3, "disagree": 0, "too_close_to_tell": 1}, "on_each_pair's_order": {"agree": 6, "disagree": 0}, "mean_difference": -0.02, "mean_absolute_difference_as_percent_of_the_mean_size": 4.3, "mean_absolute_difference_in_changes_between_atoms_as_percent_of_their_mean_size": 2.7}, "PBEsol against r²SCAN": {"on_each_atom's_sign": {"agree": 3, "disagree": 0, "too_close_to_tell": 1}, "on_each_pair's_order": {"agree": 6, "disagree": 0}, "mean_difference": 0.03, "mean_absolute_difference_as_percent_of_the_mean_size": 6.5, "mean_absolute_difference_in_changes_between_atoms_as_percent_of_their_mean_size": 5.5}}, "PBEsol's initial-state shifts of all the N atoms, with no hole": [{"layer": "electrode", "bonded_to": "five Ti", "atoms": 23, "mean_eV": -0.74, "range_eV": [-0.88, -0.39]}, {"layer": "electrode", "bonded_to": "six Ti", "atoms": 38, "mean_eV": -0.14, "range_eV": [-0.34, 0.06]}, {"layer": "electrode", "bonded_to": "five Ti and one Zr", "atoms": 4, "mean_eV": -0.47, "range_eV": [-0.49, -0.45]}], "median minutes for one hole on 32 CPUs, with each functional starting from the last one's orbitals": {"PBEsol": 10.7, "r²SCAN": 7.4, "LAK": 6.5}, "run_times": ["single points of the ground state in VASP, in PBEsol, then r²SCAN, then LAK (298 atoms): 1,364 s on 32 vCPUs (AMD EPYC).", "single points with a core hole in VASP, in PBEsol, then r²SCAN, then LAK, 4 runs (298 atoms): 964 to 1,622 s each on 32 vCPUs (AMD EPYC, Intel Xeon)."]}